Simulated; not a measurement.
{"formula": "PbCdI4", "space_group": "C2/m", "property": "electric field gradients and quadrupole couplings", "method": {"name": "r²SCAN+rVV10", "program": "dft", "known_error": "In our tests on 74 crystals, 83 quadrupole couplings of various elements lay typically 10% from the measured ones, and within 25% four times in five, though small ones can be far off."}, "notes": ["The gradients are for atoms at rest. Vzz is the tensor's principal value of largest size. A coupling is the size of eQVzz/h, for the isotope's tabulated quadrupole moment Q (Stone, IAEA, INDC(NDS)-0833, 2021). A site's number counts its element's sites in the structure's order.", "Spin–orbit coupling is left out, which can move the gradients at and beside Pb and I. In our tests it moved some heavy elements' by next to nothing, and Bi's in Bi₂Se₃ by over half.", "We haven't compared a gradient at Pb with measurement, so the known error doesn't cover it.", "The remaining notes are on the crystal's structure and ground state.", "Without spin–orbit coupling, the gap in r²SCAN+rVV10 of a halide of Tl or Pb is typically about 10% too narrow.", "With spin–orbit coupling a gap in r²SCAN+rVV10 is usually too narrow, so it needn't be nearer the real one than the gap without."], "caution": "Some of these results are doubtful; see the notes after them.", "values": {"sites": {"Pb": {"Vzz_1e21_V_per_m2": 3.42, "asymmetry": 0.86}, "Cd": {"Vzz_1e21_V_per_m2": -1.28, "asymmetry": 0.75}, "I1": {"Vzz_1e21_V_per_m2": 6.57, "asymmetry": 0.82, "Vzz_axis": "along b", "isotope": "127I", "quadrupole_coupling_size_MHz": 109, "highest_NQR_line_MHz": 29.8}, "I2": {"Vzz_1e21_V_per_m2": 7.15, "asymmetry": 0.8, "Vzz_axis": "at 28° to its shortest bond (to Cd)", "isotope": "127I", "quadrupole_coupling_size_MHz": 119, "highest_NQR_line_MHz": 32.5}}}, "structure": {"cell": {"a": 15.826, "b": 4.379, "c": 7.738, "beta": 118.32}, "sites": [["Pb", "2a", 0, 0, 0], ["Cd", "2d", 0, 0.5, 0.5], ["I", "4i", 0.1258, 0, 0.7733], ["I", "4i", 0.3697, 0, 0.6823]], "relaxed_in": "r²SCAN+rVV10", "starting_structure": "a calculated one, made by putting other elements into a structure from the Materials Project or the Crystallography Open Database and relaxing it with the learned potential PET-OMat"}, "ground_state": {"method": "r²SCAN+rVV10", "program": "dft", "energy_above_hull_meV_per_atom": 16, "magnetic_order": "none"}, "notes_on_the_results": {"notes": ["By Löwdin's projections, I1's p orbital along the axis of Vzz holds 1.83 electrons, and the two across it 1.81 each on average; I2's p orbital along the axis of Vzz holds 1.79 electrons, and the two across it 1.77 each on average. These counts move charge from anions to cations, so they compare only between sites with like neighbours, and to about 0.03 electron. In our tests an imbalance of under 0.2 electron followed the gradient poorly.", "Where the asymmetry is near 1, Vzz's sign and axis say little."]}, "run_times": {"this_property": ["r²SCAN+rVV10 single point with electric field gradients (6 atoms, 200 k-points): 42 s on 4 vCPUs (Intel Xeon).", "r²SCAN+rVV10 single point (6 atoms, 200 k-points): 68 s on 4 vCPUs (Intel Xeon).", "Together these used 7.3 vCPU-minutes."]}}